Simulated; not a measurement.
{"formula": "BaLaSe2", "space_group": "R-3m", "property": "Bader charges", "method": {"name": "r²SCAN+rVV10, with Bader's analysis of the density", "program": "our DFT code", "known_error": "In our tests on over 100 crystals, our DFT code's and VASP's mean charges of an element differed by 0.01 e in the median, and by about 0.3 e at most, in perchlorates, where our DFT code's match a calculation with all the electrons."}, "notes": ["A Bader charge is not an oxidation state: in a salt it's usually smaller, and in an alloy it also counts how the atoms share the space.", "Our own script averages the atoms' charges, and gives any maximum of the density on a bond between two like atoms of a non-metal or metalloid to those atoms.", "Electrons between the atoms, as in an electride, count as an atom's unless the density has a maximum there."], "structure": {"cell": {"a": 4.424, "c": 22.251}, "sites": [["Ba", "3a", 0, 0, 0], ["La", "3b", 0, 0, 0.5], ["Se", "6c", 0, 0, 0.2428]], "relaxed_in": "r²SCAN+rVV10", "starting_structure": "a calculated one from the Alexandria database"}, "values": {"mean_charges_e": {"Ba": 1.29, "La": 1.67, "Se": -1.48}, "mean_basin_volumes_Å3": {"Ba": 28.1, "La": 23.8, "Se": 36.9}}, "ground_state": {"method": "r²SCAN+rVV10", "program": "our DFT code", "energy_above_hull_meV_per_atom": 28, "magnetic_order": "none"}, "run_times": {"this_property": ["Our DFT code, r²SCAN+rVV10 single point with Bader charges (4 atoms, 1,728 k-points): 26 s on 4 vCPUs (AMD EPYC)."]}}